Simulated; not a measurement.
{"material": "amorphous Co₃₉Fe₃₄B₂₂P₅", "nominal_atomic_percent": {"B": 22.0, "Co": 39.0, "Fe": 34.0, "P": 5.0}, "how_its_cells_were_made": "The learned potential PET-OMat-S 1.0 cooled 4 melts of about 100 atoms (starting temperature 2400 to 2600 K) at 67 to 72 K/ps, with its pressure corrected to DFT's, to 45% of their starting temperature, and then to 300 K in a few ps. VASP, in r²SCAN at one k-point, with collinear spin from a ferromagnetic start, then relaxed each glass's atoms and volume at 0 K. So fast a quench leaves more disorder than a real glass has, and the composition may really crystallise or unmix.", "cell": "Number 1 of 4. One cell's values scatter about the glass's.", "atoms_in_the_cell": {"B": 22, "Co": 39, "Fe": 34, "P": 5}, "structure": {"method": "A learned potential's quench, relaxed in r²SCAN by VASP.", "cubic_cell_side_angstrom": 10.002, "positions_angstrom": {"B": [[3.9, 6.92, 4.11], [6.92, 3.85, 4.68], [5.24, 2.95, 5.03], [2.8, 0.34, 9.6], [8.73, 1.25, 3.85], [5.88, 5.73, 0.3], [9.79, 8.59, 6.07], [2.52, 4.57, 5.7], [4.62, 8.03, 8.69], [9.77, 3.76, 7.94], [1.85, 1.51, 2.54], [6.5, 6.81, 6.52], [9.54, 8.94, 0.82], [6.78, 5.29, 7.4], [8.98, 9.94, 2.28], [2.55, 1.49, 5.85], [8.12, 0.93, 8.57], [2.85, 8.58, 1.89], [1.46, 8.33, 5.49], [2.07, 6.82, 9.14], [8.43, 4.63, 7.23], [5.42, 2.54, 1.36]], "Co": [[3.04, 8.39, 9.94], [3.5, 0.4, 1.5], [7.68, 5.58, 3.24], [9.08, 0.79, 0.24], [3.59, 8.62, 5.33], [2.66, 1.42, 7.94], [6.96, 1.83, 4.7], [8.92, 3.12, 5.82], [4.02, 6.2, 9.43], [8.89, 0.65, 5.78], [1.11, 3.59, 2.37], [7.47, 9.59, 3.75], [7.0, 4.06, 1.15], [9.22, 7.8, 2.56], [0.92, 5.97, 2.87], [0.97, 9.48, 9.2], [6.53, 1.71, 9.8], [7.0, 9.14, 8.92], [7.39, 6.64, 1.03], [9.38, 5.42, 1.32], [5.85, 7.42, 4.74], [0.81, 4.4, 4.54], [3.97, 2.42, 9.87], [9.87, 1.7, 2.3], [7.74, 5.46, 5.53], [5.46, 8.7, 6.97], [2.39, 6.47, 5.51], [2.67, 0.35, 4.05], [9.07, 9.34, 7.82], [3.29, 6.65, 1.73], [6.44, 3.42, 6.59], [0.96, 7.54, 7.45], [4.53, 8.65, 3.03], [8.94, 7.57, 9.57], [7.49, 9.12, 1.24], [2.43, 5.26, 7.8], [5.69, 4.26, 8.85], [2.01, 7.92, 3.52], [0.3, 5.26, 6.58]], "Fe": [[7.38, 1.69, 2.13], [5.0, 1.28, 3.35], [4.34, 6.51, 6.98], [0.12, 9.43, 4.14], [0.8, 1.92, 4.52], [1.59, 1.8, 0.41], [1.13, 9.69, 1.8], [8.71, 3.51, 3.38], [7.97, 5.17, 9.25], [6.8, 0.86, 7.11], [1.36, 3.05, 6.57], [3.34, 2.8, 2.13], [6.33, 6.9, 8.64], [2.1, 4.82, 0.56], [5.29, 7.98, 0.74], [5.37, 6.06, 2.6], [2.98, 8.88, 7.57], [3.2, 2.93, 4.52], [5.61, 3.65, 3.11], [1.17, 0.13, 6.52], [4.98, 5.1, 5.05], [0.3, 5.63, 9.03], [4.49, 4.48, 1.04], [9.8, 6.86, 4.82], [4.74, 0.11, 9.03], [7.67, 8.55, 5.98], [0.09, 1.65, 8.19], [3.06, 5.03, 3.42], [9.53, 3.3, 0.31], [1.04, 7.36, 0.89], [3.88, 3.55, 6.84], [4.57, 1.24, 6.05], [8.57, 6.86, 7.34], [7.92, 2.92, 8.42]], "P": [[5.18, 2.2, 8.06], [6.93, 7.7, 2.84], [1.74, 3.35, 8.77], [5.63, 9.66, 4.96], [5.66, 0.28, 1.25]]}}, "density": {"method": "The volume that VASP's r²SCAN gave after the learned potential's quench.", "known_error": "Against 31 measured amorphous metals it was 3% high on average, and its root-mean-square error in a change was 9%.", "g_per_cm3": 7.62}}